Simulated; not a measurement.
{"formula": "LaCuMnSe3", "space_group": "P2_1/m", "property": "surface energy and band edges", "of": {"face": "(1 0 1)", "termination": "Se, with Mn at 0.76 Å beneath it as cut"}, "method": {"name": "r²SCAN on a slab, with HSE06 for the band edges that are marked so", "program": "dft", "known_error": "Magnets with a gap are untested, and on ten faces of other crystals ionisation energies were on average 0.8 eV too low in r²SCAN and 0.4 eV off in HSE06, and up to 1.7 and 1.1 too low."}, "notes": ["The slab was started in the crystal's magnetic order, and no other was tried at the face.", "The band edges are the crystal's own, and leave out the face's states in the gap.", "The moments are sizes, for each element's outermost atoms, however deep those lie. Each is within a sphere whose radius is about 0.4 of its atom's shortest bond, so a change in that bond at the face changes the value by that alone.", "The cut breaks 11.4 Mn–Se (2.74 to 2.77 Å) and 3.8 La–Se (3.23 Å) bonds per nm², for the two new faces together.", "The slab's atoms weren't shaken in DFT, so any distortion that orders the orbitals at the face may have been missed. In our tests with a U on six faces whose ions have a choice of orbitals, shaking lowered two surface energies, by 12 and 23%.", "The slab is bare and stoichiometric. A learned potential (PET-OMat) chose its cut and starting positions, from which r²SCAN relaxed it, with its middle held. A reconstruction may have been missed.", "The remaining notes are on the crystal's structure and ground state.", "r²SCAN can choose the wrong magnetic order, or give one to a crystal that really has none."], "caution": "The crystal's structure or ground state is in some doubt; see the notes after the results.", "structure": {"cell": {"a": 7.999, "b": 4.011, "c": 8.756, "beta": 103.53}, "sites": [["La", "2e", 0.1911, 0.25, 0.244], ["Cu", "2e", 0.0772, 0.25, 0.5791], ["Mn", "2e", 0.6646, 0.25, 0.1546], ["Se", "2e", 0.1014, 0.25, 0.8641], ["Se", "2e", 0.5657, 0.25, 0.8433], ["Se", "2e", 0.7589, 0.25, 0.4765]], "relaxed_in": "r²SCAN", "starting_structure": "a calculated one from the Alexandria database", "slab": {"atoms": 72, "thickness_A": 15.5, "surface_cell": {"a": 8.02, "b": 13.17, "gamma": 90.0}}}, "values": {"surface_energy_J_per_m2": 0.63, "ionisation_energy_eV": 5.45, "electron_affinity_eV": 4.45, "ionisation_energy_hse06_eV": 5.9, "electron_affinity_hse06_eV": 4.35, "gap_at_face_eV": 0.63, "filled_surface_states_above_valence_top_eV": 0.38, "tensile_surface_stress_averaged_over_directions_N_per_m": -0.6, "outer_atoms_move_out_from_slab_middle_A": {"Se": -0.03}, "moment_within_spheres_of_topmost_atoms_μB": {"Mn": 4.1}, "their_moment_within_spheres_in_the_crystal_μB": {"Mn": 4.4}}, "ground_state": {"method": "r²SCAN", "program": "dft", "energy_above_hull_meV_per_atom": 24, "magnetic_order": "antiferromagnetic"}, "notes_on_the_results": {"notes": ["The remaining notes are on the crystal's structure and ground state.", "Without a U, the gap in r²SCAN of a compound with moments on an open d shell can be several times too narrow."]}, "run_times": {"this_property": ["The learned potential PET-OMat, first guess at the structure, which DFT may not use (24 atoms): 6 s on 4 vCPUs (AMD EPYC).", "The learned potential PET-OMat, screening and relaxations of candidate slabs, 3 runs (at most 96 atoms): from 82 s (1 face) to 5.0 min (13 faces) on 16 vCPUs (Intel Xeon), summing to 8.7 min.", "r²SCAN relaxation in a fixed cell, 6 runs (spin-polarised, cell with vacuum): from 45 s (48 atoms, 4 k-points, 6 steps) to 5.8 min (72 atoms, 6 k-points, 7 steps) on 16 vCPUs (Intel Xeon), summing to 11 min.", "r²SCAN single point, 12 runs (spin-polarised): from 12 s (24 atoms, 3×3×3 k-mesh) to 7.3 min (72 atoms, 12 k-points, cell with vacuum) on 16 vCPUs (Intel Xeon), summing to 18 min.", "r²SCAN single point with band energies, 4 runs (spin-polarised): from 12 s (24 atoms, 18 k-points, bands at 1 k-point) to 6.7 min (72 atoms, 12 k-points, bands at 17 k-points, cell with vacuum) on 16 vCPUs (Intel Xeon), summing to 15 min.", "HSE06 single point (24 atoms, 18 k-points, spin-polarised): 63 s on 32 vCPUs (Intel Xeon).", "HSE06 single point, 3 runs (48 atoms, 4 k-points, spin-polarised, cell with vacuum): 6.2 to 19 min each on 16 vCPUs (Intel Xeon), summing to 31 min.", "Together these used 23 vCPU-hours.", "These runs were for 3 cuts of its faces together."]}}